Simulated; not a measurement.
{"formula": "Cu6SnWSe8", "space_group": "F-43m", "property": "point defect", "of": {"defect": "Cu on Sn's site"}, "method": {"name": "r²SCAN supercell at one k-point, searched from several starting structures in PBEsol, corrected for its size, and set against HSE06's band edges", "program": "VASP 6.6.1, with our DFT code for the band edges and the permittivity, and pydefect 0.10.1 for the correction"}, "notes": ["Charges from +1 to −3 were calculated, in a supercell of 64 atoms whose images lie 11.3 Å apart. There, at one mean-value k-point, away from Γ, VASP relaxed 16 defect structures with PBEsol, and then, with r²SCAN, the best at each charge that the defect held. A relaxation stops, often at its first step in the second functional, once it is predicted to gain under 4 meV more in the first or 8 meV in the second, and that gain is counted. One that runs out of steps may have up to 50 meV left. The size correction (after Kumagai and Oba) uses a static permittivity of 9.5, from our DFT code's perturbation theory with r²SCAN. That functional gives this crystal a direct gap of only 0.38 eV, so the permittivity is a rough one, from a coarse k-mesh that avoids the points of high symmetry.", "Where Cu has a partly filled d or f shell, its levels are less sure, since r²SCAN misplaces such a shell.", "The remaining notes are on the crystal's structure and ground state.", "r²SCAN puts Cu's and Ag's filled d levels too high, so such a compound's gap is typically 0.6 to 1.1 eV too narrow, and can close."], "caution": "Some of these results are doubtful; see the notes after them.", "structure": {"cell": {"a": 11.293}, "sites": [["Cu", "24f", 0.2468, 0, 0], ["Sn", "4c", 0.25, 0.25, 0.25], ["W", "4a", 0, 0, 0], ["Se", "16e", 0.3816, 0.3816, 0.3816], ["Se", "16e", 0.8775, 0.8775, 0.8775]], "relaxed_in": "r²SCAN", "starting_structure": "a calculated one from the Open Quantum Materials Database"}, "values": {"host_band_gap_eV": 1.05, "stable_charges": null, "transition_levels": [{"charges": "0/-1", "above_valence_band_eV": null, "below_conduction_band_eV": null}], "formation_energy_with_fermi_level_at_valence_band_top_eV": {"0": null, "-1": null, "-2": 2.3, "-3": 4.02}, "formation_energy_with_fermi_level_in_mid_gap_eV": null, "growth_for_these_energies": {"favours_the_defect": "most", "chemical_potentials_from_elements_at_0_K_eV": {"Cu": -0.14, "Sn": -1.54}, "in_equilibrium_with": ["solid Cu₂WSe₄ from the Materials Project", "solid CuSe from our own calculations", "solid Cu₃Se₂ from the Materials Project"]}, "opposite_growth": {"chemical_potentials_from_elements_at_0_K_eV": {"Cu": 0.0, "Sn": -0.26}, "in_equilibrium_with": ["elemental Cu", "solid SnSe from the Materials Project", "solid WSe₂ from the Materials Project"], "adds_to_formation_energy_eV": 1.13}, "unpaired_electrons": {"-1": 2}}, "ground_state": {"method": "r²SCAN", "program": "our DFT code", "energy_above_hull_meV_per_atom": 0, "magnetic_order": "none"}, "notes_on_the_results": {"notes": ["Aligned by the mean electrostatic potential, HSE06's valence-band top lies 0.54 eV below r²SCAN's, and its conduction-band bottom 0.13 eV above r²SCAN's, whose gap is 0.39 eV with the supercell's settings. These values leave out spin–orbit coupling, which narrows the ground state's gap by 0.03 eV. Unless it is said below, a deep level stays put while those edges move, so its depth changes by that edge's shift.", "The level (0/−1) isn't given: a further hole may well be held like the one before it, but this method can't show how deeply. It isn't known whether the defect can turn positive.", "At a charge of −1, with two unpaired electrons and 45% of the atoms' spin on one Cu and three Se, it has 4 Se at 2.42 Å, where Sn had 4 Se at 2.57 Å.", "This method gives each carrier all of its band edge's move from r²SCAN to HSE06, or none of it, though a carrier may really take a part. Carriers that several atoms near the defect share are given none, which may leave the calculated state too low at a charge of +1, −1 and −2. Carriers in a wide orbital are given all of it, which raises the calculated state by 1.6 eV at a charge of +1, and may be too much. So the energy at a charge of +1 or −1 turns on that, and isn't settled. That leaves the list of stable charges, the formation energy in mid-gap and the level (0/−1) unsettled.", "These further numbers aren't settled. By r²SCAN's own states, at +1, 0, −1, −2 and −3, (0/−1) lies 0.25 eV inside the valence band. A carrier in a wide orbital is counted from its band edge there, and moves with it from r²SCAN to HSE06. The energy of so spread a hole depends on the cell. At its one k-point, the perfect crystal's highest filled level lies 0.08 eV below the valence-band top.", "These numbers aren't settled, and are only for information. The charges that came out stable are 0 and −1. With the Fermi level at the valence-band top, the formation energy came out at 1.36 eV at a charge of +1, 0.82 eV or less at 0 and 0.96 eV at −1. A bound isn't a run's energy, but that of the next charge with a weakly bound carrier added. In mid-gap the formation energy came out at 0.43 eV.", "The size correction reaches 1.7 eV, so the energy at a charge of −3 is less sure. Each charge's spin was chosen at a k-point that splits degenerate levels, and in PBEsol unless another came close there, so a higher one may be the true one. Only the nearest neighbours are listed, so longer bonds may be left out.", "The remaining notes are on the crystal's structure and ground state.", "The ground state's band edges weren't searched for again with spin–orbit coupling, so its gap with that may be too wide."], "on_the_method": {"known_error": "This sort of defect wasn't checked systematically, but donors' levels deeper than 0.1 eV were 0.4 eV from measured ones on average, and anion vacancies' 0.6 eV; formation energies were 0.5 eV off for Schottky and Frenkel pairs, nearly all in halides, and a like calculation of neutral oxygen vacancies was 0.8 eV off."}}, "run_times": {"this_property": ["Our DFT code, r²SCAN single point (16 atoms, 3×3×3 k-mesh): 7 s on 4 vCPUs (AMD EPYC).", "Our DFT code, HSE06 single point (16 atoms, 4×4×4 k-mesh): 77 s on 16 vCPUs (AMD EPYC).", "Our DFT code, r²SCAN single point with band energies (16 atoms, 4×4×4 k-mesh, bands at 4 k-points): 15 s on 4 vCPUs (AMD EPYC).", "Our DFT code, r²SCAN DFPT permittivity and Born charges with their ground state (16 atoms, 3×3×3 k-mesh): 2.1 min on 16 vCPUs (AMD EPYC).", "Our DFT code, r²SCAN DFPT Γ-point phonons with their ground state (16 atoms, 3×3×3 k-mesh): 19 min on 16 vCPUs (AMD EPYC).", "pydefect, finite-size charge corrections, 18 runs: 2 to 3 s each on 4 vCPUs (AMD EPYC), summing to 50 s.", "Its runs, timed or not, include those on the perfect crystal, and any on an element, but not those behind its hull of competing phases."]}}